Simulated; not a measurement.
{"material": "monolayer MoTe₂ on TiN(100)", "family": "contacts to monolayer semiconductors", "design": {"channel": "MoTe2", "contact": "TiN", "face": null}, "system": "monolayer MoTe₂ on TiN(100)", "channel": "MoTe₂", "contact": "TiN", "contact_structure": "rock salt", "contact_face": "(100)", "method": "One unstrained sheet on a slab of the contact, relaxed in r²SCAN+rVV10 by our DFT code, with 0.1 eV of Gaussian smearing, from a structure that the learned potential PET-MAD had chosen and relaxed. The free sheet's HSE06 band edges, with spin–orbit shifts from r²SCAN in VASP, are placed by the electrostatic potential at the sheet's innermost atoms. The values are the cells' weighted mean.", "check_against_measurements": {"summary": "Against published spectra of 18 monolayers on clean conductors (such as those of Bruix et al.), hole barriers were 0.20 eV off (root mean square, and 0.64 at worst), and the change from one channel to another 0.13 eV off, while three monolayer transistors' electron barriers (Xing et al. and Liu et al.) were 0.16 to 0.63 eV under the calculated ones. The change from one contact to another is much less sure: in those spectra it was 0.23 eV off, no better than predicting no change (0.20), and in devices, mostly of thicker flakes that were calculated as one sheet, it was 0.34 eV off against 0.42, a gain that rests on one laboratory's series, with only 5 of 14 large calculated changes measured at half their size or more. One more measured contact gave no result, as its relaxation didn't settle. A later comparison, with one spectrum each of MoSSe, WSSe, PtTe₂, phosphorene, arsenene and PbI₂ (such as that of Sakano et al.), was worse: their hole barriers were 0.38 eV off (0.73 for phosphorene), and a change of channel 0.41 eV, against 0.73 for predicting none. Beyond those, only the dichalcogenides of Mo and W, PtSe₂, InSe and GaSe were compared. The other properties, the metallic compounds and most of the other contacts weren't.", "properties": {"electron barrier": {"bar": "missed, with an error of 0.23 eV in a change of contact in spectra, against 0.20 for predicting no change, though it met the bar in devices and, over all the spectra, for a change of channel", "least_change_taken_as_resolved": "0.45 eV"}, "hole barrier": {"bar": "missed, with an error of 0.23 eV in a change of contact in spectra, against 0.20 for predicting no change, though it met the bar in devices and, over all the spectra, for a change of channel", "least_change_taken_as_resolved": "0.45 eV"}}, "failed": {"a barrier's change between two contacts, against spectra": "an error in a change of 0.23 eV, against a bar of 0.40 and 0.20 for predicting no change, though it beat that against devices"}}, "limits": "This is an ideal, clean and static contact to an undoped sheet, unlike a metal that is evaporated straight onto one. The free sheet's edges are moved rigidly, which leaves out the contact's screening of the gap and the mixing of their states. Barriers read from transistors can be far lower. Only pure Fe, Co and Ni have spin, and no charge density wave is looked for, though a contact's free top layer can relax into one. The sheet can shift one thin slab's work function by up to about 0.3 eV.", "caution": "Some of these results are doubtful; see the notes after them.", "definitions": "The electron barrier is the sheet's conduction edge less the Fermi level, and the hole barrier the Fermi level less its valence edge. The spacing is between the two facing planes of atoms. The work of separation parts the two without letting either relax.", "free_sheet": {"structure": "2H", "lattice_A": [3.539, 3.539], "ionisation_energy_eV": 5.079, "electron_affinity_eV": 3.703}, "values": {"electron_barrier_eV": 0.198, "hole_barrier_eV": 1.178, "work_function_of_slab_underside_eV": 2.856, "vacuum_level_change_on_adding_sheet_eV": 1.017, "rigid_work_of_separation_J_per_m2": 0.812, "spacing_between_outer_planes_A": 3.04}, "cells": [{"contact_thickness": "5 planes", "contact_strains": [0.0259, -0.0128], "area_A2": 54.23, "weight": 0.5, "values": {"electron_barrier_eV": 0.199, "hole_barrier_eV": 1.177, "work_function_of_slab_underside_eV": 2.851, "vacuum_level_change_on_adding_sheet_eV": 1.021, "rigid_work_of_separation_J_per_m2": 0.827, "spacing_between_outer_planes_A": 3.029}, "largest_force_eV_per_A": 0.022, "structure_from_learned_potential": {"cell_A": [[-0.0, 6.129, 0.0], [-8.847, -3.065, 0.0], [0.0, 0.0, 29.284]], "symbols": ["Mo", "Te", "Te", "Mo", "Te", "Te", "Mo", "Te", "Te", "Mo", "Te", "Te", "Mo", "Te", "Te", "Ti", "Ti", "Ti", "Ti", "Ti", "Ti", "N", "N", "N", "N", "N", "N", "Ti", "Ti", "Ti", "Ti", "Ti", "Ti", "N", "N", "N", "N", "N", "N", "Ti", "Ti", "Ti", "Ti", "Ti", "Ti", "N", "N", "N", "N", "N", "N", "Ti", "Ti", "Ti", "Ti", "Ti", "Ti", "N", "N", "N", "N", "N", "N", "Ti", "Ti", "Ti", "Ti", "Ti", "Ti", "N", "N", "N", "N", "N", "N"], "positions_A": [[-9.472, 4.093, 20.475], [-9.455, 6.129, 22.277], [-9.435, 6.127, 18.673], [-5.919, 4.098, 20.476], [-5.917, 6.125, 22.284], [-5.917, 6.131, 18.668], [-7.682, 7.143, 20.481], [-7.69, 9.196, 22.265], [-7.702, 9.183, 18.696], [-2.365, 4.095, 20.475], [-2.379, 6.128, 22.279], [-2.399, 6.128, 18.671], [-4.154, 7.141, 20.482], [-4.144, 9.196, 22.263], [-4.134, 9.183, 18.697], [0.01, -0.001, 15.41], [-2.938, -0.0, 15.428], [-5.898, -0.0, 15.434], [-0.012, 3.064, 15.427], [-2.959, 3.063, 15.409], [-5.898, 3.063, 15.403], [-7.371, -1.53, 15.52], [-1.473, 1.533, 15.52], [-4.422, 1.53, 15.521], [-7.372, 1.53, 15.521], [-1.474, 4.597, 15.52], [-4.422, 4.599, 15.52], [-7.372, 1.532, 13.4], [-1.474, 4.597, 13.4], [-4.424, -1.532, 13.4], [-7.372, -1.532, 13.4], [-1.474, 1.532, 13.4], [-4.424, 1.532, 13.4], [-5.898, 3.065, 13.402], [-8.847, -3.065, 13.402], [-2.949, 0.0, 13.402], [-5.898, 0.0, 13.402], [-8.847, 0.0, 13.402], [-2.949, 3.065, 13.402], [-5.898, 0.0, 11.282], [-8.847, 0.0, 11.282], [-2.949, 3.065, 11.282], [-5.898, 3.065, 11.282], [-8.847, 3.065, 11.282], [-2.949, 0.0, 11.282], [-4.424, 1.532, 11.28], [-7.372, 1.532, 11.28], [-1.474, 4.597, 11.28], [-4.424, -1.532, 11.28], [-7.372, -1.532, 11.28], [-1.474, 1.532, 11.28], [-4.424, -1.532, 9.173], [-7.372, -1.532, 9.173], [-1.474, 1.532, 9.173], [-4.424, 1.532, 9.173], [-7.372, 1.532, 9.173], [-1.474, 4.597, 9.173], [-2.949, 0.0, 9.164], [-5.898, 0.0, 9.164], [0.0, 3.065, 9.164], [-2.949, 3.065, 9.164], [-5.898, 3.065, 9.164], [0.0, 0.0, 9.164], [-2.949, 3.065, 7.177], [-5.898, 3.065, 7.177], [0.0, 0.0, 7.177], [-2.949, 0.0, 7.177], [-5.898, 0.0, 7.177], [0.0, 3.065, 7.177], [-1.474, 4.597, 7.0], [-4.424, -1.532, 7.0], [-7.372, -1.532, 7.0], [-1.474, 1.532, 7.0], [-4.424, 1.532, 7.0], [-7.372, 1.532, 7.0]]}, "structure_after_dft": {"cell_A": [[-0.0, 6.129, 0.0], [-8.847, -3.065, 0.0], [0.0, 0.0, 29.284]], "symbols": ["Mo", "Te", "Te", "Mo", "Te", "Te", "Mo", "Te", "Te", "Mo", "Te", "Te", "Mo", "Te", "Te", "Ti", "Ti", "Ti", "Ti", "Ti", "Ti", "N", "N", "N", "N", "N", "N", "Ti", "Ti", "Ti", "Ti", "Ti", "Ti", "N", "N", "N", "N", "N", "N", "Ti", "Ti", "Ti", "Ti", "Ti", "Ti", "N", "N", "N", "N", "N", "N", "Ti", "Ti", "Ti", "Ti", "Ti", "Ti", "N", "N", "N", "N", "N", "N", "Ti", "Ti", "Ti", "Ti", "Ti", "Ti", "N", "N", "N", "N", "N", "N"], "positions_A": [[-9.483, 4.129, 20.314], [-9.453, 6.163, 22.119], [-9.421, 6.162, 18.528], [-5.92, 4.14, 20.304], [-5.918, 6.155, 22.126], [-5.916, 6.17, 18.519], [-7.675, 7.171, 20.323], [-7.69, 9.235, 22.096], [-7.718, 9.216, 18.545], [-2.353, 4.131, 20.314], [-2.383, 6.163, 22.12], [-2.414, 6.163, 18.527], [-4.158, 7.169, 20.323], [-4.146, 9.236, 22.095], [-4.122, 9.215, 18.547], [0.031, -0.001, 15.46], [-2.921, 0.001, 15.481], [-5.899, 0.003, 15.485], [-0.03, 3.065, 15.48], [-2.979, 3.063, 15.457], [-5.897, 3.063, 15.44], [-7.37, -1.533, 15.54], [-1.473, 1.529, 15.544], [-4.425, 1.527, 15.541], [-7.372, 1.527, 15.542], [-1.476, 4.594, 15.545], [-4.425, 4.597, 15.54], [-7.372, 1.532, 13.441], [-1.474, 4.597, 13.441], [-4.424, -1.532, 13.441], [-7.372, -1.532, 13.441], [-1.474, 1.532, 13.441], [-4.424, 1.532, 13.441], [-5.898, 3.065, 13.436], [-8.847, -3.065, 13.436], [-2.949, 0.0, 13.436], [-5.898, 0.0, 13.436], [-8.847, 0.0, 13.436], [-2.949, 3.065, 13.436], [-5.898, 0.0, 11.314], [-8.847, 0.0, 11.314], [-2.949, 3.065, 11.314], [-5.898, 3.065, 11.314], [-8.847, 3.065, 11.314], [-2.949, 0.0, 11.314], [-4.424, 1.532, 11.323], [-7.372, 1.532, 11.323], [-1.474, 4.597, 11.323], [-4.424, -1.532, 11.323], [-7.372, -1.532, 11.323], [-1.474, 1.532, 11.323], [-4.424, -1.532, 9.214], [-7.372, -1.532, 9.214], [-1.474, 1.532, 9.214], [-4.424, 1.532, 9.214], [-7.372, 1.532, 9.214], [-1.474, 4.597, 9.214], [-2.949, 0.0, 9.208], [-5.898, 0.0, 9.208], [0.0, 3.065, 9.208], [-2.949, 3.065, 9.208], [-5.898, 3.065, 9.208], [0.0, 0.0, 9.208], [-2.949, 3.065, 7.216], [-5.898, 3.065, 7.216], [0.0, 0.0, 7.216], [-2.949, 0.0, 7.216], [-5.898, 0.0, 7.216], [0.0, 3.065, 7.216], [-1.474, 4.597, 7.054], [-4.424, -1.532, 7.054], [-7.372, -1.532, 7.054], [-1.474, 1.532, 7.054], [-4.424, 1.532, 7.054], [-7.372, 1.532, 7.054]]}}, {"contact_thickness": "6 planes", "contact_strains": [0.0259, -0.0128], "area_A2": 54.23, "weight": 0.5, "values": {"electron_barrier_eV": 0.198, "hole_barrier_eV": 1.178, "work_function_of_slab_underside_eV": 2.862, "vacuum_level_change_on_adding_sheet_eV": 1.013, "rigid_work_of_separation_J_per_m2": 0.797, "spacing_between_outer_planes_A": 3.051}, "largest_force_eV_per_A": 0.024, "structure_from_learned_potential": {"cell_A": [[-0.0, 6.129, 0.0], [-8.847, -3.065, 0.0], [0.0, 0.0, 31.413]], "symbols": ["Mo", "Te", "Te", "Mo", "Te", "Te", "Mo", "Te", "Te", "Mo", "Te", "Te", "Mo", "Te", "Te", "Ti", "Ti", "Ti", "Ti", "Ti", "Ti", "N", "N", "N", "N", "N", "N", "Ti", "Ti", "Ti", "Ti", "Ti", "Ti", "N", "N", "N", "N", "N", "N", "Ti", "Ti", "Ti", "Ti", "Ti", "Ti", "N", "N", "N", "N", "N", "N", "Ti", "Ti", "Ti", "Ti", "Ti", "Ti", "N", "N", "N", "N", "N", "N", "Ti", "Ti", "Ti", "Ti", "Ti", "Ti", "N", "N", "N", "N", "N", "N", "Ti", "Ti", "Ti", "Ti", "Ti", "Ti", "N", "N", "N", "N", "N", "N"], "positions_A": [[-13.54, 1.012, 22.609], [-13.547, 3.068, 24.39], [-13.558, 3.053, 20.825], [-10.012, 1.012, 22.608], [-10.001, 3.068, 24.391], [-9.99, 3.054, 20.823], [-11.775, 4.1, 22.603], [-11.774, 6.126, 24.413], [-11.776, 6.131, 20.794], [-6.483, 1.03, 22.603], [-6.465, 3.064, 24.405], [-6.446, 3.063, 20.798], [-8.222, 4.095, 22.602], [-8.237, 6.129, 24.405], [-8.258, 6.128, 20.799], [-0.01, -0.001, 17.532], [-2.95, -0.001, 17.525], [-5.888, -0.001, 17.532], [0.012, 3.064, 17.549], [-2.948, 3.064, 17.556], [-5.909, 3.064, 17.55], [-7.371, -1.532, 17.644], [-1.473, 1.534, 17.646], [-4.422, 1.534, 17.646], [-7.371, 1.533, 17.644], [-1.473, 4.596, 17.644], [-4.422, 4.595, 17.644], [-7.372, 1.532, 15.518], [-1.474, 4.597, 15.518], [-4.424, -1.532, 15.518], [-7.372, -1.532, 15.518], [-1.474, 1.532, 15.518], [-4.424, 1.532, 15.518], [-5.898, 3.065, 15.531], [-8.847, -3.065, 15.531], [-2.949, 0.0, 15.531], [-5.898, 0.0, 15.531], [-8.847, 0.0, 15.531], [-2.949, 3.065, 15.531], [-5.898, 0.0, 13.433], [-8.847, 0.0, 13.433], [-2.949, 3.065, 13.433], [-5.898, 3.065, 13.433], [-8.847, 3.065, 13.433], [-2.949, 0.0, 13.433], [-4.424, 1.532, 13.381], [-7.372, 1.532, 13.381], [-1.474, 4.597, 13.381], [-4.424, -1.532, 13.381], [-7.372, -1.532, 13.381], [-1.474, 1.532, 13.381], [-4.424, -1.532, 11.257], [-7.372, -1.532, 11.257], [-1.474, 1.532, 11.257], [-4.424, 1.532, 11.257], [-7.372, 1.532, 11.257], [-1.474, 4.597, 11.257], [-2.949, 0.0, 11.303], [-5.898, 0.0, 11.303], [0.0, 3.065, 11.303], [-2.949, 3.065, 11.303], [-5.898, 3.065, 11.303], [0.0, 0.0, 11.303], [-2.949, 3.065, 9.178], [-5.898, 3.065, 9.178], [0.0, 0.0, 9.178], [-2.949, 0.0, 9.178], [-5.898, 0.0, 9.178], [0.0, 3.065, 9.178], [-1.474, 4.597, 9.159], [-4.424, -1.532, 9.159], [-7.372, -1.532, 9.159], [-1.474, 1.532, 9.159], [-4.424, 1.532, 9.159], [-7.372, 1.532, 9.159], [-1.474, 1.532, 7.178], [-4.424, 1.532, 7.178], [-7.372, 1.532, 7.178], [-1.474, 4.597, 7.178], [-4.424, -1.532, 7.178], [-7.372, -1.532, 7.178], [0.0, 3.065, 7.0], [-2.949, 3.065, 7.0], [-5.898, 3.065, 7.0], [0.0, 0.0, 7.0], [-2.949, 0.0, 7.0], [-5.898, 0.0, 7.0]]}, "structure_after_dft": {"cell_A": [[-0.0, 6.129, 0.0], [-8.847, -3.065, 0.0], [0.0, 0.0, 31.413]], "symbols": ["Mo", "Te", "Te", "Mo", "Te", "Te", "Mo", "Te", "Te", "Mo", "Te", "Te", "Mo", "Te", "Te", "Ti", "Ti", "Ti", "Ti", "Ti", "Ti", "N", "N", "N", "N", "N", "N", "Ti", "Ti", "Ti", "Ti", "Ti", "Ti", "N", "N", "N", "N", "N", "N", "Ti", "Ti", "Ti", "Ti", "Ti", "Ti", "N", "N", "N", "N", "N", "N", "Ti", "Ti", "Ti", "Ti", "Ti", "Ti", "N", "N", "N", "N", "N", "N", "Ti", "Ti", "Ti", "Ti", "Ti", "Ti", "N", "N", "N", "N", "N", "N", "Ti", "Ti", "Ti", "Ti", "Ti", "Ti", "N", "N", "N", "N", "N", "N"], "positions_A": [[-13.535, 1.039, 22.45], [-13.547, 3.101, 24.225], [-13.569, 3.082, 20.671], [-10.016, 1.039, 22.45], [-10.003, 3.1, 24.226], [-9.978, 3.082, 20.67], [-11.774, 4.132, 22.433], [-11.775, 6.151, 24.252], [-11.776, 6.165, 20.649], [-6.488, 1.059, 22.442], [-6.463, 3.093, 24.246], [-6.435, 3.094, 20.656], [-8.214, 4.124, 22.443], [-8.24, 6.158, 24.246], [-8.269, 6.158, 20.656], [-0.027, -0.002, 17.56], [-2.95, -0.002, 17.544], [-5.872, -0.002, 17.559], [0.025, 3.065, 17.578], [-2.948, 3.067, 17.583], [-5.922, 3.065, 17.579], [-7.374, -1.535, 17.653], [-1.477, 1.534, 17.649], [-4.422, 1.534, 17.649], [-7.371, 1.53, 17.654], [-1.475, 4.59, 17.651], [-4.423, 4.59, 17.651], [-7.372, 1.532, 15.537], [-1.474, 4.597, 15.537], [-4.424, -1.532, 15.537], [-7.372, -1.532, 15.537], [-1.474, 1.532, 15.537], [-4.424, 1.532, 15.537], [-5.898, 3.065, 15.564], [-8.847, -3.065, 15.564], [-2.949, 0.0, 15.564], [-5.898, 0.0, 15.564], [-8.847, 0.0, 15.564], [-2.949, 3.065, 15.564], [-5.898, 0.0, 13.461], [-8.847, 0.0, 13.461], [-2.949, 3.065, 13.461], [-5.898, 3.065, 13.461], [-8.847, 3.065, 13.461], [-2.949, 0.0, 13.461], [-4.424, 1.532, 13.42], [-7.372, 1.532, 13.42], [-1.474, 4.597, 13.42], [-4.424, -1.532, 13.42], [-7.372, -1.532, 13.42], [-1.474, 1.532, 13.42], [-4.424, -1.532, 11.312], [-7.372, -1.532, 11.312], [-1.474, 1.532, 11.312], [-4.424, 1.532, 11.312], [-7.372, 1.532, 11.312], [-1.474, 4.597, 11.312], [-2.949, 0.0, 11.358], [-5.898, 0.0, 11.358], [0.0, 3.065, 11.358], [-2.949, 3.065, 11.358], [-5.898, 3.065, 11.358], [0.0, 0.0, 11.358], [-2.949, 3.065, 9.254], [-5.898, 3.065, 9.254], [0.0, 0.0, 9.254], [-2.949, 0.0, 9.254], [-5.898, 0.0, 9.254], [0.0, 3.065, 9.254], [-1.474, 4.597, 9.215], [-4.424, -1.532, 9.215], [-7.372, -1.532, 9.215], [-1.474, 1.532, 9.215], [-4.424, 1.532, 9.215], [-7.372, 1.532, 9.215], [-1.474, 1.532, 7.245], [-4.424, 1.532, 7.245], [-7.372, 1.532, 7.245], [-1.474, 4.597, 7.245], [-4.424, -1.532, 7.245], [-7.372, -1.532, 7.245], [0.0, 3.065, 7.081], [-2.949, 3.065, 7.081], [-5.898, 3.065, 7.081], [0.0, 0.0, 7.081], [-2.949, 0.0, 7.081], [-5.898, 0.0, 7.081]]}}], "notes_on_the_results": {"notes": ["in the slab's own method the sheet's conduction edge lies at +0.00 eV from the Fermi level, so with 0.1 eV of smearing electrons enter that band and hold the Fermi level there; the electron barrier uses HSE06's edge with its spin–orbit shift, which lies at +0.20 eV from that one", "some of the sheet's atoms lie about a bond's length from the contact's, so mixed states may lie in its gap"]}, "run_times": ["starting structure from the learned potential PET-MAD, 2 runs (75 to 87 atoms): 42 to 47 s each on 16 vCPUs (AMD EPYC).", "r²SCAN+rVV10 relaxation in our DFT code, 2 runs (75 to 87 atoms): 380 to 412 s each on 16 vCPUs (AMD EPYC, Intel Xeon).", "r²SCAN+rVV10 single point in our DFT code, 2 runs (75 to 87 atoms): 135 to 145 s each on 60 vCPUs (AMD EPYC, Intel Xeon).", "r²SCAN+rVV10 single points on the whole and its two parts in our DFT code, 2 runs (75 to 87 atoms): 113 to 151 s each on 16 vCPUs (AMD EPYC)."]}